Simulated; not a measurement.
{"formula": "C18H26N4NiO4", "space_group": "P-1", "property": "effective masses", "method": {"name": "r²SCAN+rVV10 without spin–orbit coupling or phonons, as the bare bands' conductivity masses, averaged over each edge's carriers at 300 K", "program": "The DFT code and BoltzTraP2 26.3.1"}, "notes": ["A carrier's mass is the harmonic mean over directions.", "The distance to the next band is the least at one k-point, among the states within 0.1 eV of the edge.", "A density-of-states mass is that of one band with both spins which would hold as many carriers.", "The moments are held in their order, which a real crystal may have lost at 300 K. Another order, even of nearly the same energy, can halve or double a heavy mass.", "Values are capped at 50 mₑ. A heavier mass is only rough, and the interpolation's noise can make it far too light.", "Coordinates of k are in the reciprocal axes of the conventional cell.", "The remaining notes are on the crystal's structure and ground state.", "Without a U, the gap in r²SCAN+rVV10 of a compound with moments on an open d shell can be several times too narrow.", "r²SCAN+rVV10 can choose the wrong magnetic order, or give one to a crystal that really has none."], "caution": "Some of these results are doubtful; see the notes after them.", "values": {"electron_mass_mₑ": "over 50", "electron_masses_by_direction_mₑ": {"at 10° from [01−1]": "over 50", "at 19° from [111]": "over 50", "at 17° from a": "over 50"}, "electron_density_of_states_mass_mₑ": 15, "effective_density_of_conduction_states_at_300_K_per_cm3": 1.5e+21, "conduction_bottom_at": "zone-boundary point k = (0.5, 0, 0)", "distance_to_the_next_conduction_band_of_its_spin_eV": 0.31, "distance_to_the_conduction_bottom_of_the_other_spin_eV": 0.33, "hole_mass_mₑ": 33, "hole_masses_by_direction_mₑ": {"along b": 13, "at 2° from a": "over 50", "at 2° from the normal to the ab plane": "over 50"}, "hole_density_of_states_mass_mₑ": 8.9, "effective_density_of_valence_states_at_300_K_per_cm3": 6.7e+20, "valence_top_at": "zone-boundary point k = (0.5, 0, −0.5)", "distance_to_the_next_valence_band_of_its_spin_eV": 0.37, "distance_to_the_valence_top_of_the_other_spin_eV": 0.29}, "structure": {"cell": {"a": 8.064, "b": 7.461, "c": 7.751, "alpha": 92.43, "beta": 99.64, "gamma": 90.62}, "sites": [["N", "2i", 0.1785, 0.8472, 0.9039], ["N", "2i", 0.452, 0.4659, 0.277], ["H", "2i", -0.0452, 0.8415, 0.519], ["H", "2i", 0.0541, 0.6079, 0.9245], ["H", "2i", 0.0117, 0.3735, 0.5718], ["H", "2i", 0.1623, 0.7694, 0.5263], ["H", "2i", 0.2593, 0.4153, 0.8233], ["H", "2i", 0.2242, 0.3406, 0.1521], ["H", "2i", 0.2115, 0.4853, 0.3374], ["H", "2i", 0.2982, 0.2699, 0.3648], ["H", "2i", 0.3282, 0.0657, 0.8765], ["H", "2i", 0.4044, 0.2985, 0.6505], ["H", "2i", 0.3815, 0.7143, 0.3698], ["H", "2i", 0.4457, 0.1039, 0.2241], ["H", "2i", 0.5599, 0.2813, 0.8403], ["Ni", "1a", 0, 0, 0], ["C", "2i", 0.0374, 0.7638, 0.4466], ["C", "2i", 0.0374, 0.8462, 0.2737], ["C", "2i", 0.1651, 0.6672, 0.8867], ["C", "2i", 0.2829, 0.5584, 0.8286], ["C", "2i", 0.2881, 0.3858, 0.2829], ["C", "2i", 0.3183, 0.9209, 0.8613], ["C", "2i", 0.4295, 0.6353, 0.783], ["C", "2i", 0.4448, 0.8245, 0.8035], ["C", "2i", 0.5317, 0.3399, 0.7116], ["O", "2i", 0.0659, 0.2126, 0.8596], ["O", "2i", 0.1334, 0.9783, 0.261]], "relaxed_in": "r²SCAN+rVV10", "starting_structure": "a measured one from the Crystallography Open Database"}, "ground_state": {"method": "r²SCAN+rVV10", "program": "dft", "energy_above_hull_meV_per_atom": 142, "magnetic_order": "ferromagnetic", "kind_of_order_is_decided_in_this_method": false}, "notes_on_the_results": {"notes": ["Electrons, whose edge lies at the zone-boundary point k = (0.5, 0, 0): 120 mₑ at 10° from [01−1], 630 at 19° from [111] and 1400 at 17° from a, with a harmonic mean of 280. Their density-of-states mass, that of one band with both spins which would hold as many carriers as all their valleys do, is 15.4 mₑ. At the edge's own wavevector, the next band of its spin lies 0.42 eV higher. Among the states within 0.1 eV of the edge, that vertical distance falls to about 0.31 eV. The other spin's edge lies about 0.33 eV higher.", "Holes, whose edge lies at the zone-boundary point k = (0.5, 0, −0.5): 13.4 mₑ along b, 96 at 2° from a and 150 at 2° from the normal to the ab plane, with a harmonic mean of 32.6. Their density-of-states mass, that of one band with both spins which would hold as many carriers as all their valleys do, is 8.95 mₑ. At the edge's own wavevector, the next band of its spin lies 0.59 eV lower. Among the states within 0.1 eV of the edge, that vertical distance falls to about 0.37 eV. The other spin's edge lies about 0.29 eV lower.", "HSE06 puts the conduction bottom at zone-boundary point k = (0.5, 0.5, −0.5), so the electrons' masses may differ from these.", "HSE06 puts the valence top at zone-boundary point k = (0.5, 0, 0), so the holes' masses may differ from these.", "The remaining notes are on the crystal's structure and ground state.", "The crystal's relaxation moved far from the starting structure.", "Its volume ends 8% smaller and its cell's c ends 6% shorter than in the measured structure from which it began. The calculation leaves out thermal and zero-point expansion.", "The magnetic order is undecided, since the lowest states are too close to rank with confidence. The spins lie 7.5 Å or more apart and hardly couple, so they would be paramagnetic at all but the lowest temperatures."], "on_the_method": {"known_error": "We have no test on magnets or on crystals of molecules or on bands as narrow as its electrons' and holes', whose masses depend strongly on the functional, and whose real carriers often hop as small polarons."}}, "run_times": {"this_property": ["r²SCAN+rVV10 single point with band energies, 5 runs (53 atoms, 90 k-points, spin-polarised): from 20 s (bands at 1 k-point) to 2.5 min (bands at 124 k-points) on 16 vCPUs, summing to 5.9 min.", "BoltzTraP2, band interpolation and Boltzmann transport (53 atoms, 8 bands, 149 irreducible k-points): 3 s on 4 vCPUs (Intel Xeon).", "Together these used 95 vCPU-minutes."]}}